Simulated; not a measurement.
{"formula": "Ti4MnFe3", "space_group": "P4/mmm", "property": "plasma frequency and Fermi velocity", "method": {"name": "r²SCAN", "program": "The DFT code and BoltzTraP2 26.3.1", "known_error": "In our tests on 28 metals, its plasma frequencies missed the measured ones by 13% in the median and were mostly too high, most of all in the magnets Fe and FeSn, at 1.7 and 2.6 times the measured."}, "notes": ["BoltzTraP2 interpolated the bands from 12096 irreducible k-points. The sums over the Fermi surface are at 300 K, without spin–orbit coupling. The plasma frequency is Drude's, unscreened. All electrons are taken to have one mean free path λ, which isn't calculated. Correlations that make electrons heavier are left out.", "These are the figures of the magnetic order that is given, and can change much with that order.", "The remaining notes are on the crystal's structure and ground state.", "r²SCAN puts the magnetic metals Cr, Fe and Co too low in energy beside many of their compounds, so one that has been made can seem unstable, most of all where that element is among its competing phases.", "r²SCAN can give a metal moments that are too large, or that the real one lacks, and can choose the wrong order."], "caution": "The crystal's structure or ground state is in some doubt; see the notes after the results.", "values": {"plasma_frequency_eV": 3.66, "rms_fermi_velocity_1e5_m_per_s": 4.31, "resistivity_times_mean_free_path_1e-16_ohm_m2": 17.8, "lowest_plasma_frequency_eV": 2.69, "highest_plasma_frequency_eV": 4.06, "resistivity_times_mean_free_path_along_best_axis_1e-16_ohm_m2": 14.2, "resistivity_times_mean_free_path_along_worst_axis_1e-16_ohm_m2": 36.4}, "structure": {"cell": {"a": 2.945, "c": 11.838}, "sites": [["Ti", "2g", 0, 0, 0.1268], ["Ti", "2g", 0, 0, 0.3756], ["Mn", "1c", 0.5, 0.5, 0], ["Fe", "1d", 0.5, 0.5, 0.5], ["Fe", "2h", 0.5, 0.5, 0.2533]], "relaxed_in": "r²SCAN", "starting_structure": "a calculated one from the Alexandria database"}, "ground_state": {"method": "r²SCAN", "program": "dft", "energy_above_hull_meV_per_atom": 8, "magnetic_order": "antiferromagnetic", "kind_of_order_is_decided_in_this_method": false}, "notes_on_the_results": {"notes": ["The plasma frequency is 4.06 eV in the ab plane and 2.69 along c, with a root mean square of 3.66. On their own k-mesh, these sums have 0.35 states per eV and atom at the Fermi level.", "The resistivity times λ is 14.2 × 10⁻¹⁶ Ω m² in the ab plane and 36.4 along c, with a harmonic mean of 17.8.", "The remaining notes are on the crystal's structure and ground state.", "The magnetic order is undecided, since the lowest states are too close to rank with confidence."]}, "run_times": {"this_property": ["r²SCAN single point with band energies, 56 runs (16 atoms, 576 k-points, spin-polarised): from 39 s (bands at 56 k-points) to 88 s (bands at 417 k-points) on 16 vCPUs (AMD EPYC), summing to 66 min.", "BoltzTraP2, band interpolation and Boltzmann transport, 5 runs (16 atoms, 20 bands): from 8 s (56 irreducible k-points) to 35 s (1,785 irreducible k-points) on 4 vCPUs (AMD EPYC), summing to 74 s.", "BoltzTraP2, band interpolation and Boltzmann transport, 2 runs (16 atoms, 20 bands): 2.0 min (4,624 irreducible k-points) and 14 min (12,096 irreducible k-points) on 32 vCPUs (Intel Xeon).", "Together these used 26 vCPU-hours."]}}